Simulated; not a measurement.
{"material": "amorphous SiO₂/largely crystalline HfO₂ with an oxide layer of 75% Al and 25% La", "family": "dipole layers between amorphous silica and largely crystalline hafnia", "design": {"dopant": "Al", "codopant": "La", "share": 25}, "added_cations_1e14_per_cm2": {"Al": 5.44, "La": 1.81}, "method": "Learned potentials made this structure. NEP89 quenched the two films, and PET-MAD relaxed them, and then, with every mass set to 25 u, melted the middle of the stack at 5000 K, held it at 3200 K for 4.5 ps, cooled it to 1400 K in 9 ps and then to 100 K, and relaxed it. r²SCAN at 500 eV (PAW, Γ point, dipole correction) then relaxed it for up to 12 steps, towards 0.12 eV/Å. Atoms tagged 0 stayed where the potentials put them, and those tagged 2 moved as one body. The undoped stacks' and crystalline oxides' values were calculated beforehand in the DFT code, with the same PAW files. A threshold shift is the vacuum step of a blank, which is the same stack with a layer of HfO₂, less this stack's.", "check_against_measurements": "This method missed its check: for six elements, differences between mean shifts were 0.32 V off, where 0.25 was allowed and predicting no change gives 0.44. That supports a large change's direction, and not its size. The other quantities are unchecked. Measured with Al alone, in other stacks: +40 mV for each 10¹⁴/cm² (Suarez-Segovia et al., IEEE Electron Device Letters), and +0.12 V for 0.56 nm of its oxide (Zheng et al., IEEE Transactions on Electron Devices, 2022).", "limits": "There is no silicon channel, gate metal or fixed charge, and the layer was put at the interface by hand. The potentials have no explicit long-range electrostatics. PET-MAD's energies favour large dipoles more than r²SCAN's do, so it probably exaggerates differences between layers. The slab's free faces can set its gap. The melt's height is fixed by an assumed volume for each oxide, which the added thickness mostly repeats.", "note": "This is one small glass. Its step scatters from glass to glass by 0.6 to 1.2 V, depending on the layer, so only the mean of many is a prediction. A state's shares are as the DFT code divides it among the atoms, and another division would give other shares.", "zero_of_the_shifts": "The blank only adds HfO₂ to HfO₂, which should shift nothing, yet its vacuum step lies 0.26 ± 0.05 V from that of the stack with no layer, for an unknown cause. So the zero of these shifts is unsure by about that much, and those from the blank were mostly more negative than the measured ones. This layer's mean shift is negative from the blank and positive from the stack with no layer, so the calculation doesn't show which way it moves a threshold.", "threshold_shift_of_all_cells_V": {"mean": -0.22, "standard_error": 0.081, "cells": 126, "mean_from_the_stack_with_no_layer": 0.052}, "r2SCAN": {"vacuum_step_hafnia_less_silica_eV": 0.475, "slab_gap_eV": 3.591, "highest_filled_state_shares": {"O": 0.95, "Si": 0.0, "Hf": 0.05, "Al": 0.0, "La": 0.0}, "lowest_empty_state_shares": {"O": 0.64, "Si": 0.28, "Hf": 0.01, "Al": 0.01, "La": 0.07}, "threshold_shift_V": -2.025, "largest_force_left_eV_per_angstrom": 0.392, "dopants": {"Al": {"effective_coordination_number": 4.22, "oxygen_bond_angstrom": 1.793, "share_of_its_oxygens_on_Si": 0.36, "share_of_its_oxygens_on_Hf": 0.68}, "La": {"effective_coordination_number": 5.05, "oxygen_bond_angstrom": 2.404, "share_of_its_oxygens_on_Si": 0.56, "share_of_its_oxygens_on_Hf": 0.56}}, "Si_O_Si_bridges": 43, "oxygens_on_one_Si": 10, "O_O_bonds": 0}, "structure_from_the_learned_potentials": {"cell_angstrom": [10.5, 10.5, 29.0], "elements": "O O Si O O O O O O O Si O O O Si Si O O Si Si O O Si Si O O Si O Si Si O Si Si Si Si Si O Si Si O Si O Si O O O O O Si O O O O O O Si O O O O O O O Si O O Si O O O O O Hf O O Hf O O O O O Hf Hf Hf O Hf O O O O Hf O O O Hf O O Hf Hf O O O O O O O Hf O O O Hf Hf Hf O O O O O O O O Hf O O O Hf Hf Hf O Hf O Hf O O Hf O O O O Hf Hf Hf O O Al O O O O O Al O Al O Al O Al La O La Al O O O", "tags": "01011101001011010000100101111100011100000000010100001111011111011111100021121221221111222221221111221121121221112112212122112112122221121122122111111111111111111111", "positions_angstrom": [[8.918, 8.432, 8.503], [3.235, 0.688, 12.048], [9.775, 1.052, 7.269], [8.16, 10.093, 10.283], [9.826, 8.003, 11.06], [5.752, 0.565, 11.15], [4.837, 8.443, 8.101], [0.589, 7.078, 13.201], [6.283, 1.078, 8.717], [0.777, 1.049, 6.682], [5.175, 9.378, 13.953], [5.702, 6.305, 5.672], [0.531, 9.643, 9.694], [5.098, 6.613, 10.159], [7.134, 6.383, 6.545], [1.679, 0.193, 12.428], [3.78, 4.45, 5.418], [2.109, 9.531, 5.557], [1.842, 8.138, 6.398], [5.511, 2.351, 8.071], [5.388, 0.493, 14.073], [2.535, 3.349, 7.371], [4.111, 5.93, 6.068], [7.977, 3.822, 10.573], [6.579, 3.515, 7.848], [1.616, 9.119, 12.036], [0.734, 0.774, 9.836], [3.801, 4.981, 11.728], [0.804, 7.729, 11.787], [9.464, 9.079, 9.885], [4.159, 5.885, 7.692], [8.142, 3.76, 7.57], [2.794, 3.078, 8.94], [10.266, 2.282, 15.272], [2.208, 5.081, 11.271], [10.146, 4.082, 12.976], [8.94, 2.442, 6.97], [2.239, 0.499, 6.255], [9.228, 8.556, 6.912], [8.087, 7.658, 6.143], [5.133, 6.892, 8.535], [8.111, 5.044, 6.545], [3.501, 2.99, 6.107], [4.367, 2.756, 9.14], [4.866, 2.257, 6.597], [0.654, 1.021, 11.437], [2.849, 6.98, 5.749], [6.496, 4.489, 10.986], [3.508, 9.333, 8.43], [3.264, 0.193, 7.536], [6.653, 6.576, 8.087], [2.259, 8.384, 7.967], [5.824, 6.097, 12.929], [1.72, 6.611, 10.975], [1.131, 4.384, 12.337], [4.351, 10.212, 11.361], [0.204, 7.961, 6.455], [2.2, 4.249, 9.868], [7.663, 2.204, 10.722], [4.944, 6.306, 15.924], [4.753, 9.038, 12.384], [9.965, 0.722, 15.716], [8.663, 4.085, 9.081], [7.045, 0.786, 10.152], [3.677, 9.715, 9.98], [9.023, 4.196, 11.775], [5.315, 5.635, 11.473], [1.94, 1.713, 9.328], [1.444, 0.508, 13.956], [9.102, 10.183, 6.66], [2.8, 1.732, 5.324], [9.939, 0.973, 8.889], [10.318, 7.984, 23.249], [6.888, 7.77, 18.021], [8.528, 10.059, 19.986], [6.817, 2.736, 23.252], [1.761, 10.361, 19.976], [1.57, 4.029, 23.623], [3.317, 1.26, 21.862], [9.309, 5.481, 17.166], [10.316, 9.235, 21.666], [3.317, 2.734, 23.249], [8.613, 7.385, 17.038], [10.245, 5.462, 19.156], [5.004, 5.176, 19.92], [8.657, 1.086, 17.688], [8.568, 1.59, 23.676], [3.317, 6.511, 21.864], [6.818, 6.51, 21.863], [8.566, 9.279, 23.624], [8.568, 5.398, 22.151], [9.586, 7.369, 18.891], [10.318, 6.513, 21.86], [1.566, 1.588, 23.674], [3.103, 7.97, 16.4], [8.001, 2.437, 18.891], [1.599, 9.221, 16.4], [2.928, 4.101, 19.426], [3.318, 7.984, 23.251], [5.067, 1.588, 23.675], [1.464, 8.007, 19.418], [7.66, 6.3, 15.503], [10.317, 1.262, 21.863], [3.42, 6.938, 18.137], [5.292, 2.045, 16.598], [5.068, 6.838, 23.676], [5.156, 3.993, 16.147], [6.816, 9.234, 21.667], [10.316, 3.985, 21.669], [4.262, 3.222, 14.473], [6.749, 3.782, 19.559], [10.426, 9.265, 19.436], [6.819, 7.983, 23.25], [10.464, 0.824, 18.507], [1.674, 6.11, 15.78], [5.063, 4.029, 23.624], [8.564, 4.03, 23.626], [5.006, 2.658, 19.361], [6.818, 1.261, 21.864], [9.901, 7.919, 15.478], [8.57, 6.838, 23.676], [5.067, 0.148, 22.151], [8.455, 5.04, 19.982], [5.178, 7.822, 19.858], [3.317, 3.984, 21.666], [4.842, 1.033, 18.253], [6.69, 9.25, 19.52], [1.566, 0.149, 22.148], [5.036, 10.387, 20.003], [5.067, 5.399, 22.151], [5.067, 9.278, 23.624], [8.566, 0.15, 22.15], [6.817, 3.983, 21.668], [1.6, 5.435, 20.118], [3.296, 8.694, 19.58], [1.565, 9.279, 23.622], [9.059, 2.904, 16.221], [9.315, 9.408, 17.426], [3.318, 9.233, 21.666], [10.318, 2.734, 23.252], [5.328, 6.447, 18.338], [1.566, 5.399, 22.151], [1.566, 6.838, 23.676], [2.872, 1.31, 17.72], [6.18, 6.703, 14.609], [6.361, 8.432, 14.424], [6.379, 4.718, 17.747], [1.222, 2.956, 15.64], [3.862, 9.068, 14.885], [9.958, 2.614, 13.684], [1.6, 1.284, 18.929], [6.787, 0.148, 17.989], [8.408, 4.63, 15.758], [3.429, 4.22, 17.271], [0.268, 6.541, 14.763], [1.001, 4.31, 18.068], [1.79, 4.462, 16.543], [5.986, 2.576, 13.291], [9.799, 5.024, 14.334], [3.156, 1.117, 15.352], [10.453, 9.531, 16.023], [1.903, 2.608, 19.937], [3.964, 9.386, 17.739], [6.899, 3.895, 14.971]]}, "structure_after_r2SCAN": {"cell_angstrom": [10.5, 10.5, 29.0], "elements": "O O Si O O O O O O O Si O O O Si Si O O Si Si O O Si Si O O Si O Si Si O Si Si Si Si Si O Si Si O Si O Si O O O O O Si O O O O O O Si O O O O O O O Si O O Si O O O O O Hf O O Hf O O O O O Hf Hf Hf O Hf O O O O Hf O O O Hf O O Hf Hf O O O O O O O Hf O O O Hf Hf Hf O O O O O O O O Hf O O O Hf Hf Hf O Hf O Hf O O Hf O O O O Hf Hf Hf O O Al O O O O O Al O Al O Al O Al La O La Al O O O", "tags": "01011101001011010000100101111100011100000000010100001111011111011111100021121221221111222221221111221121121221112112212122112112122221121122122111111111111111111111", "positions_angstrom": [[8.918, 8.432, 8.503], [3.167, 0.54, 12.208], [9.775, 1.052, 7.269], [8.144, 10.104, 10.29], [9.801, 7.991, 11.029], [5.709, 0.606, 11.125], [4.837, 8.443, 8.101], [0.762, 6.855, 12.971], [6.283, 1.078, 8.717], [0.777, 1.049, 6.682], [5.224, 9.293, 13.788], [5.702, 6.305, 5.672], [0.511, 9.627, 9.636], [5.082, 6.637, 10.126], [7.134, 6.383, 6.545], [1.609, -0.044, 12.445], [3.78, 4.45, 5.418], [2.109, 9.531, 5.557], [1.842, 8.138, 6.398], [5.511, 2.351, 8.071], [5.464, 0.395, 13.886], [2.535, 3.349, 7.371], [4.111, 5.93, 6.068], [7.931, 3.845, 10.534], [6.579, 3.515, 7.848], [1.671, 8.971, 11.86], [0.735, 0.749, 9.848], [3.762, 5.063, 11.656], [0.814, 7.622, 11.616], [9.444, 9.086, 9.88], [4.159, 5.885, 7.692], [8.142, 3.76, 7.57], [2.794, 3.078, 8.94], [10.339, 2.446, 15.093], [2.207, 5.117, 11.145], [10.175, 4.125, 12.816], [8.94, 2.442, 6.97], [2.239, 0.499, 6.255], [9.228, 8.556, 6.912], [8.087, 7.658, 6.143], [5.133, 6.892, 8.535], [8.111, 5.044, 6.545], [3.501, 2.99, 6.107], [4.367, 2.756, 9.14], [4.866, 2.257, 6.597], [0.651, 0.882, 11.469], [2.849, 6.98, 5.749], [6.45, 4.476, 10.86], [3.508, 9.333, 8.43], [3.264, 0.193, 7.536], [6.653, 6.576, 8.087], [2.259, 8.384, 7.967], [5.901, 6.159, 12.765], [1.672, 6.585, 10.68], [1.14, 4.326, 12.128], [4.33, 10.214, 11.36], [0.204, 7.961, 6.455], [2.215, 4.291, 9.757], [7.662, 2.204, 10.723], [5.161, 6.226, 15.636], [4.829, 8.954, 12.21], [9.99, 0.9, 15.505], [8.663, 4.085, 9.081], [7.02, 0.791, 10.153], [3.639, 9.815, 9.952], [8.979, 4.26, 11.697], [5.3, 5.619, 11.404], [1.931, 1.723, 9.374], [1.262, 0.027, 14.0], [9.102, 10.183, 6.66], [2.8, 1.732, 5.324], [9.939, 0.973, 8.889], [10.639, 7.962, 22.794], [7.049, 7.836, 17.537], [8.793, 10.187, 19.444], [7.138, 2.714, 22.796], [2.106, 10.194, 19.469], [1.891, 4.007, 23.168], [3.638, 1.238, 21.406], [9.759, 5.808, 16.696], [10.637, 9.213, 21.21], [3.638, 2.712, 22.794], [8.831, 7.605, 16.63], [10.669, 5.762, 18.776], [5.354, 5.186, 19.473], [8.895, 0.984, 17.506], [8.889, 1.568, 23.22], [3.638, 6.489, 21.408], [7.14, 6.488, 21.408], [8.887, 9.257, 23.168], [8.889, 5.376, 21.695], [9.57, 7.566, 18.582], [10.639, 6.491, 21.404], [1.887, 1.566, 23.218], [3.123, 7.943, 16.159], [8.143, 2.353, 18.635], [1.651, 9.173, 16.368], [3.294, 4.042, 19.0], [3.639, 7.963, 22.795], [5.388, 1.566, 23.22], [1.537, 7.761, 18.985], [7.875, 6.411, 15.198], [10.638, 1.24, 21.408], [3.609, 6.775, 17.811], [5.585, 2.034, 16.116], [5.389, 6.816, 23.22], [5.394, 4.027, 15.762], [7.138, 9.212, 21.212], [10.638, 3.964, 21.214], [4.626, 3.208, 14.038], [7.122, 3.887, 19.124], [10.674, 9.271, 18.944], [7.14, 7.961, 22.795], [10.792, 0.829, 18.149], [1.872, 6.17, 15.483], [5.384, 4.007, 23.169], [8.885, 4.008, 23.17], [5.272, 2.749, 18.826], [7.139, 1.239, 21.408], [10.083, 8.11, 14.979], [8.891, 6.816, 23.22], [5.388, 0.126, 21.695], [8.851, 5.091, 19.497], [5.427, 7.811, 19.459], [3.638, 3.963, 21.21], [5.155, 1.059, 17.838], [6.925, 9.225, 19.094], [1.887, 0.127, 21.693], [5.381, 10.44, 19.571], [5.388, 5.377, 21.696], [5.388, 9.257, 23.168], [8.887, 0.128, 21.695], [7.138, 3.962, 21.212], [1.99, 5.382, 19.712], [3.453, 8.477, 19.231], [1.886, 9.257, 23.166], [9.246, 3.148, 16.066], [9.57, 9.496, 16.962], [3.639, 9.211, 21.211], [10.639, 2.712, 22.796], [5.581, 6.478, 17.895], [1.888, 5.377, 21.696], [1.887, 6.816, 23.22], [3.193, 1.186, 17.197], [6.366, 6.717, 14.377], [6.469, 8.45, 14.264], [6.771, 4.772, 17.271], [1.373, 3.015, 15.274], [3.864, 9.008, 14.626], [9.959, 2.64, 13.485], [1.961, 1.154, 18.451], [7.0, 0.091, 17.517], [8.574, 4.786, 15.598], [3.617, 4.11, 16.788], [0.36, 6.565, 14.598], [1.192, 4.402, 17.709], [1.967, 4.507, 16.2], [6.556, 2.317, 13.31], [9.917, 5.053, 14.148], [3.375, 1.313, 14.912], [10.75, 9.725, 15.447], [2.33, 2.489, 19.412], [4.137, 9.213, 17.468], [7.17, 4.006, 14.658]]}, "run_times": ["melt and quench of 2 cells with the learned potential PET-MAD, 64 runs (164 atoms): 3,128 to 5,920 s each on 4 vCPUs (AMD EPYC).", "r²SCAN relaxation, 128 runs (164 atoms): 128 to 1,549 s each on 16 vCPUs (AMD EPYC, Intel Xeon).", "HSE06 single point, 4 runs (164 atoms): 584 to 747 s each on 16 vCPUs (Intel Xeon)."]}